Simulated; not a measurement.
{"formula": "YAlSe3", "space_group": "Pm", "property": "Bader charges", "method": {"name": "r²SCAN+rVV10, with Bader's analysis of the density", "program": "our DFT code", "known_error": "In our tests on over 100 crystals, our DFT code's and VASP's mean charges of an element differed by 0.01 e in the median, and by about 0.3 e at most, in perchlorates, where our DFT code's match a calculation with all the electrons."}, "notes": ["Sites are numbered by element in the order of the structure's list, and are given only where an element's atoms differ by 0.05 e or more.", "A Bader charge is not an oxidation state: in a salt it's usually smaller, and in an alloy it also counts how the atoms share the space.", "Our own script averages the atoms' charges, and gives any maximum of the density on a bond between two like atoms of a non-metal or metalloid to those atoms.", "The remaining notes are on the crystal's structure and ground state.", "The gap in r²SCAN+rVV10 is typically 20 to 30% too narrow, by our tests."], "caution": "The crystal's structure or ground state is in some doubt; see the notes after the results.", "structure": {"cell": {"a": 8.766, "b": 3.881, "c": 10.061, "beta": 115.1}, "sites": [["Y", "1a", 0, 0, 0], ["Y", "1a", 0.1222, 0, 0.6799], ["Al", "1b", 0.188, 0.5, 0.4057], ["Al", "1b", 0.6724, 0.5, 0.7602], ["Se", "1a", 0.2527, 0, 0.2954], ["Se", "1a", 0.7655, 0, 0.6714], ["Se", "1b", 0.1715, 0.5, 0.9094], ["Se", "1b", 0.3729, 0.5, 0.6656], ["Se", "1b", 0.7789, 0.5, 0.0187], ["Se", "1b", 0.9486, 0.5, 0.4546]], "relaxed_in": "r²SCAN+rVV10", "starting_structure": "a calculated one from the Alexandria database"}, "values": {"mean_charges_e": {"Y": 1.95, "Al": 2.22, "Se": -1.39}, "charges_of_unlike_sites_e": {"Se1": -1.45, "Se2": -1.46, "Se3": -1.3, "Se4": -1.47, "Se5": -1.34, "Se6": -1.31}, "mean_basin_volumes_Å3": {"Y": 15.2, "Al": 6.3, "Se": 38.9}}, "ground_state": {"method": "r²SCAN+rVV10", "program": "our DFT code", "energy_above_hull_meV_per_atom": 64, "magnetic_order": "none"}, "notes_on_the_results": {"notes": ["The basins leave out 11% of the cell, where the density is under 0.001 electrons per bohr³.", "The remaining notes are on the crystal's structure and ground state.", "Another structure of this formula, one from Alexandria in space group Pm too but with its atoms arranged differently, lies 39 meV per atom below the crystal."]}, "run_times": {"this_property": ["Our DFT code, r²SCAN+rVV10 single point with Bader charges (10 atoms, 120 k-points): 50 s on 4 vCPUs (Intel Xeon)."]}}